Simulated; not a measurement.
{"film": "amorphous In–Ga–Zn oxide (In:Ga:Zn = 2:2:1)", "defect": "one added H", "series": "Added H atoms in amorphous In–Ga–Zn oxide (In:Ga:Zn = 2:2:1), from site to site", "method": "Plane-wave PAW DFT in our DFT code, at the one k-point (¼, ¼, ¼) and at the film's own fixed lattice. r²SCAN found the structures, with the middle of a smooth cutoff at 330 eV in the searches and then at 540 eV. HSE06, DD-PBE0 and HISS are single points at those structures, at 510 eV. DD-PBE0 has 1/ε∞ = 0.278 of exact exchange, by the film's calculated ε∞, and HISS is a double range-separated hybrid. An even number of electrons was relaxed without spin, and then tested for a lower magnetic state in r²SCAN, but in the hybrids only at saddles with a narrow gap. \"HSE06, relaxed\" is no single point, but has each structure converged again in HSE06. At each charge DFT relaxed starting structures about the site, and for a full shell that stayed there a learned potential proposed more. The lowest form at the site was taken, which needn't be the lowest in the cell. Where hops were searched, it then settled, step by step, into any lower minimum that it reaches with its electrons kept, either over less than 0.2 eV or, if that minimum is no hop away, by a way no higher than its lowest hop. Values are for the settled form unless they say otherwise. H was searched throughout one sphere, of radius 3.5 Å about an O, so its forms lie at different places. At +1 it's a hydroxyl. At −1 it was searched as H⁻ on metal, and separately as a hydroxyl beside two electrons that metals trap within 4.2 Å of the H, and a level takes the lower of those in each method unless it says otherwise. That second search mostly began by drawing two metals together as the O between them made way. It had no learned potential, hops or settling, so how fast its form arises is unknown, and charge 0 wasn't started from it. A hop moves an O or H by over 1.5 Å to another site, or changes what an H is bonded to. It keeps any trapped electrons at every minimum and saddle on its way, and in r²SCAN has a barrier back of at least 0.15 eV. Its barrier is r²SCAN's highest saddle over the start, with no zero-point energy or correction for images. Where it has several, those within 0.1 eV of that one were tested too, and some lower ones, as where its prefactor is large. Its rate adds the waiting time over any of them that lengthens the wait by a quarter or more in some method. An untested one may still be the slowest. A rate is along that one way, and counts no time in any minimum but the start. A hop's end may fall further. A single hop may be undone, so these aren't the activation energies of diffusion. Climbing-image nudged elastic bands (NEBs) ran towards the likeliest neighbouring minima. A saddle was sought at each hump, and any that converged was relaxed down both sides, until saddles, or NEBs with no hump, joined the two ends, or a few rounds had run. The lowest hops found are given, with each sort of end in turn. Rates are from harmonic transition-state theory with quantum modes and no thermal expansion, times Skodje and Truhlar's tunnelling factor for a parabolic barrier. A prefactor is one saddle's rate divided by exp(−barrier/kT), so it includes the zero-point energy, which the barrier leaves out. Every method's rate has r²SCAN's prefactor, in which any other mode within 15 cm⁻¹ of zero counts as 15. The modes are the whole cell's, at the lower cutoff. Structures and charges are r²SCAN's. In, Ga and Zn count as bonded to O within 2.65, 2.35 and 2.5 Å, and to H within 2.45, 2.2 and 2.25. A bond to O is broken or made if it passes that by 0.15 Å on both sides. Coordinates are in Å from the O, the vacant site, the H or the middle of two H.", "film's_making": "The film is modelled by 8 cubic, periodic and stoichiometric cells of 168 atoms, with no surface and no hydrogen of their own. A learned potential cooled each from a melt, at 10 K/ps from 1,900 to 700 K, at no pressure. r²SCAN relaxed the cells to zero pressure, though a cube keeps a shear stress of about 1 GPa, and aged them: it put a vacancy (neutral, and +2) or a proton at each O, or a hydride beside each metal atom, relaxed, undid that and relaxed again, and kept any form that was over 0.04 eV lower with no O–O or metal–metal bond. A wider search can still find lower ones. A sputtered or ALD film isn't made so, and its structure may differ.", "known_errors": "At 34 sites r²SCAN's search was repeated with twice the effort and another seed. Of their 50 lowest barriers, 37 stayed within 0.05 eV. The rest moved by a median of 24%, and three several-fold, mostly as the defect began in another form. At the full cutoff and with opposite finite differences, 12 hops' r²SCAN prefactors moved by 0.08 of a decade (root mean square; 20%), but the harmonic approximation itself wasn't tested. Converged again in cells eight times as large, in r²SCAN at the lower cutoff, 61 barriers moved by 0.10 eV (root mean square; 12% of their mean), and most where the defect rearranges the film widely. Nine more had saddles whose filled level lay over r²SCAN's conduction edge or within 0.3 eV of it, and at least four of those ionised. Even with their electrons kept at the defect, the nine fell by 25% on average (17% in HSE06 at those structures), and two by over 75%. At the same structures, 31 r²SCAN barriers differed in VASP by 0.05 eV (root mean square; 6%). Against the RPA at the same structures, 36 barriers of defects with H were on average 12% lower in r²SCAN, and 7 to 8% in HSE06 and DD-PBE0, while HISS's scattered by 12%. For 24 of bare vacancies, the root mean square difference was 5% in HSE06 and DD-PBE0, 10% in r²SCAN and 14% in HISS. ", "lab_check": "We found no measurement of single hops in a film, or of H⁻'s, so only H⁺'s long-range diffusion was tested. For H⁺ in crystalline In₂O₃, HSE06's diffusivity at 450 °C was 6 times the measured one, within our bar of 30 times, but its activation energy was 44% (0.21 eV) too high, which misses our bar of 25%. In amorphous InGaZnO₄, HSE06's diffusivity (a geometric mean of eight cells) was off from four measured ones by a factor of 12 (from the logarithms' root mean square), within the bar of 30, being about 12 times too low at 100 °C and 19 times too high at 400. Its activation energy was 54% (0.44 eV) over the slope through those four, which misses the bar of 25%, and the other methods' were 46 to 68% over. The search was widened after the first comparison, in which HSE06 had a factor of 14 and 61%. The four are from one study, by way of a later paper's figure, of films rich in H whose ratio we took to be 1:1:1, and don't lie on one line: deuterium's slope up to 200 °C is 0.89 eV, and H's from 300 °C is 1.29. In crystalline ZnO, where we set no bar as measured slopes disagree, HSE06's diffusivity at 300 °C was about 85 times two measured ones, which traps may lower. Models of films' anneals and transistors' drift that were built on like calculations have missed their tests against measurements.", "cell": {"atoms": "In28 Ga28 Zn14 O98", "side_Å": 12.82, "film's_density_g/cm³": 5.88}, "site": "cell 5, site 84, an O that was chosen at random, apart from its cell's others", "charges": [{"charge": "+1", "start": {"hydrogen_is": "a hydroxyl", "hydrogen": [{"nearest_O_Å": 0.99, "next_O_Å": 1.69, "between_those_O_Å": 2.67, "nearest_O's_metals": "Ga at 1.97 Å (5 O), Ga at 1.99 Å (5 O), Zn at 2.37 Å (5 O)", "Bader_charge_e": 0.61}]}, "search": "15 relaxations at neighbouring places, 32 NEBs and 41 saddles, after pooling with another search in this cell", "hops": [{"hop": "the proton moves to another O", "saddles_on_the_way": 2, "H_moves_Å": [1.46], "film's_change": {"furthest_move": "O by 0.52 Å", "move_over_0.5_Å": "1 O"}, "saddle": {"its_unstable_mode_moves_most": "H", "hydrogen": [{"nearest_O_Å": 1.024, "next_O_Å": 1.64, "between_those_O_Å": 2.59, "nearest_O's_metals": "Ga at 1.89 Å (4 O), Ga at 1.94 Å (4 O), In at 2.42 Å (6 O)", "Bader_charge_e": 0.64}], "atoms_within_3.5_Å_of_the_moving_H_xyz": "H 0.00 0.00 0.00; O -0.32 -0.26 -0.94; O -0.26 0.31 1.59; Ga -1.59 -1.64 -0.44; O 2.41 -0.12 0.42; Ga 1.60 0.48 1.93; In -1.86 1.60 -0.77; Ga 0.65 -0.03 -2.54; O -0.83 -2.42 1.03; O 0.17 2.54 -1.12; O -2.83 -0.29 -0.26; Ga -0.39 -1.32 2.62; O 2.42 0.04 -2.08; O 1.70 2.38 1.29; In 2.64 1.80 -0.51; Ga 2.87 -1.56 -0.70; O -1.93 2.56 1.16", "imaginary_wavenumber_cm⁻¹": 74}, "end": {"hydrogen_is": "a hydroxyl", "hydrogen": [{"nearest_O_Å": 1.011, "next_O_Å": 1.63, "between_those_O_Å": 2.63, "nearest_O's_metals": "Ga at 1.92 Å (5 O), Ga at 2.02 Å (5 O), In at 2.36 Å (6 O)", "Bader_charge_e": 0.63}]}, "end_over_the_start_eV": {"r²SCAN": 0.28, "HSE06": 0.32, "DD-PBE0": 0.33, "HISS": 0.38, "HSE06, relaxed": 0.32}, "barrier_eV": {"r²SCAN": 0.47, "HSE06": 0.52, "DD-PBE0": 0.54, "HISS": 0.6, "HSE06, relaxed": 0.52}, "barrier's_range_across_methods": {"eV": 0.13, "percent_of_their_mean": 24}, "zero-point_change_eV": -0.06, "other_saddles_that_slow_it": [{"over_r²SCAN's_highest_eV": {"r²SCAN": -0.05, "HSE06": -0.03, "DD-PBE0": -0.03, "HISS": -0.01}, "imaginary_wavenumber_cm⁻¹": 605, "zero-point_change_eV": -0.13, "prefactor_THz": {"100 °C": 260.0, "250 °C": 98.0, "400 °C": 58.0}}], "rates": {"100 °C": {"prefactor_THz": 43.0, "log10_of_the_rate_per_second": {"r²SCAN": 7.2, "HSE06": 6.6, "DD-PBE0": 6.3, "HISS": 5.5, "HSE06, relaxed": 6.6}, "range_in_decades": 1.8, "H's_rate_over_D's": 1.5}, "250 °C": {"prefactor_THz": 29.0, "log10_of_the_rate_per_second": {"r²SCAN": 8.9, "HSE06": 8.4, "DD-PBE0": 8.2, "HISS": 7.6, "HSE06, relaxed": 8.4}, "range_in_decades": 1.3, "H's_rate_over_D's": 1.4}, "400 °C": {"prefactor_THz": 24.0, "log10_of_the_rate_per_second": {"r²SCAN": 9.8, "HSE06": 9.4, "DD-PBE0": 9.3, "HISS": 8.8, "HSE06, relaxed": 9.4}, "range_in_decades": 1.0, "H's_rate_over_D's": 1.3}}, "notes": ["Its rates, and H's over D's (in r²SCAN), count the other saddle given too, while the barrier and the prefactor beside them are those of r²SCAN's highest alone. A height over it is from single points at both saddles, as the search left them, with spin tested only at a narrow gap. Relaxed HSE06 takes HSE06's."]}, {"hop": "the proton moves to another O", "saddles_on_the_way": 2, "at_the_highest": "H turns on its O", "H_moves_Å": [3.62], "film's_change": {"furthest_move": "Zn by 0.55 Å", "move_over_0.5_Å": "1 Zn"}, "saddle": {"its_unstable_mode_moves_most": "H", "hydrogen": [{"nearest_O_Å": 0.967, "next_O_Å": 2.13, "between_those_O_Å": 2.72, "nearest_O's_metals": "Zn at 2.05 Å (4 O), Zn at 2.10 Å (5 O), In at 2.28 Å (6 O)", "Bader_charge_e": 0.55}], "atoms_within_3.5_Å_of_the_moving_H_xyz": "H 0.00 0.00 0.00; O 0.55 0.60 0.52; O -0.67 0.69 -1.91; Zn -1.09 1.79 0.76; In 1.02 -0.66 -1.95; Zn 0.80 -0.83 2.05; O -0.10 -2.35 -1.11; O -1.13 -1.28 2.01; In -2.59 -0.02 -1.36; In 2.56 1.49 -0.09; O -2.78 0.84 0.62; O 2.30 -1.65 0.96", "imaginary_wavenumber_cm⁻¹": 185}, "end": {"hydrogen_is": "a hydroxyl", "hydrogen": [{"nearest_O_Å": 1.016, "next_O_Å": 1.51, "between_those_O_Å": 2.52, "nearest_O's_metals": "Zn at 2.11 Å (5 O), Zn at 2.12 Å (4 O), In at 2.19 Å (6 O)", "Bader_charge_e": 0.6}]}, "end_over_the_start_eV": {"r²SCAN": 0.77, "HSE06": 0.77, "DD-PBE0": 0.77, "HISS": 0.74, "HSE06, relaxed": 0.76}, "barrier_eV": {"r²SCAN": 0.98, "HSE06": 0.98, "DD-PBE0": 0.97, "HISS": 0.93, "HSE06, relaxed": 0.97}, "barrier's_range_across_methods": {"eV": 0.06, "percent_of_their_mean": 6}, "zero-point_change_eV": 0.0, "other_saddles_that_slow_it": [{"over_r²SCAN's_highest_eV": {"r²SCAN": -0.05, "HSE06": -0.03, "DD-PBE0": -0.03, "HISS": -0.03}, "imaginary_wavenumber_cm⁻¹": 238, "zero-point_change_eV": 0.0, "prefactor_THz": {"100 °C": 7.7, "250 °C": 8.5, "400 °C": 9.0}}], "rates": {"100 °C": {"prefactor_THz": 6.6, "log10_of_the_rate_per_second": {"r²SCAN": -0.5, "HSE06": -0.5, "DD-PBE0": -0.4, "HISS": 0.2, "HSE06, relaxed": -0.5}, "range_in_decades": 0.7, "H's_rate_over_D's": 1.2}, "250 °C": {"prefactor_THz": 7.4, "log10_of_the_rate_per_second": {"r²SCAN": 3.3, "HSE06": 3.3, "DD-PBE0": 3.4, "HISS": 3.8, "HSE06, relaxed": 3.3}, "range_in_decades": 0.5, "H's_rate_over_D's": 1.1}, "400 °C": {"prefactor_THz": 7.9, "log10_of_the_rate_per_second": {"r²SCAN": 5.4, "HSE06": 5.4, "DD-PBE0": 5.5, "HISS": 5.8, "HSE06, relaxed": 5.4}, "range_in_decades": 0.4, "H's_rate_over_D's": 1.1}}, "notes": ["Its rates, and H's over D's (in r²SCAN), count the other saddle given too, while the barrier and the prefactor beside them are those of r²SCAN's highest alone. A height over it is from single points at both saddles, as the search left them, with spin tested only at a narrow gap. Relaxed HSE06 takes HSE06's."]}, {"hop": "the proton moves to another O", "saddles_on_the_way": 1, "H_moves_Å": [2.72], "film's_change": {"furthest_move": "O by 0.28 Å"}, "saddle": {"its_unstable_mode_moves_most": "H", "hydrogen": [{"nearest_O_Å": 1.182, "next_O_Å": 1.31, "between_those_O_Å": 2.48, "nearest_O's_metals": "Ga at 1.93 Å (4 O), Ga at 1.97 Å (4 O), In at 2.32 Å (6 O)", "Bader_charge_e": 0.6}], "atoms_within_3.5_Å_of_the_moving_H_xyz": "H 0.00 0.00 0.00; O -0.83 -0.26 -0.80; O 1.08 0.25 0.70; Ga 0.44 -1.60 -1.47; Zn -0.27 1.36 1.85; In 0.05 1.64 -1.80; O 1.32 -0.15 -2.13; Ga 1.18 -1.38 1.75; O -0.20 2.59 0.21; O 0.95 -2.45 0.07; Ga -2.62 -0.95 -0.58; O -2.13 0.77 1.89; O 0.04 -0.56 2.97; O -2.27 -2.00 0.89; Ga 3.09 0.46 0.91", "imaginary_wavenumber_cm⁻¹": 1020}, "end": {"hydrogen_is": "a hydroxyl", "hydrogen": [{"nearest_O_Å": 0.988, "next_O_Å": 2.0, "between_those_O_Å": 2.92, "nearest_O's_metals": "Ga at 1.97 Å (4 O), Ga at 2.01 Å (4 O), In at 2.46 Å (6 O)", "Bader_charge_e": 0.61}]}, "end_over_the_start_eV": {"r²SCAN": 0.61, "HSE06": 0.69, "DD-PBE0": 0.7, "HISS": 0.77, "HSE06, relaxed": 0.69}, "barrier_eV": {"r²SCAN": 1.06, "HSE06": 1.11, "DD-PBE0": 1.13, "HISS": 1.19, "HSE06, relaxed": 1.11}, "barrier's_range_across_methods": {"eV": 0.13, "percent_of_their_mean": 11}, "zero-point_change_eV": -0.13, "rates": {"100 °C": {"prefactor_THz": 640.0, "log10_of_the_rate_per_second": {"r²SCAN": 0.4, "HSE06": -0.2, "DD-PBE0": -0.5, "HISS": -1.3, "HSE06, relaxed": -0.2}, "range_in_decades": 1.7, "H's_rate_over_D's": 5.0}, "250 °C": {"prefactor_THz": 170.0, "log10_of_the_rate_per_second": {"r²SCAN": 4.0, "HSE06": 3.5, "DD-PBE0": 3.3, "HISS": 2.7, "HSE06, relaxed": 3.5}, "range_in_decades": 1.2, "H's_rate_over_D's": 3.0}, "400 °C": {"prefactor_THz": 90.0, "log10_of_the_rate_per_second": {"r²SCAN": 6.0, "HSE06": 5.6, "DD-PBE0": 5.5, "HISS": 5.0, "HSE06, relaxed": 5.6}, "range_in_decades": 1.0, "H's_rate_over_D's": 2.3}}}, {"hop": "the proton moves to another O", "saddles_on_the_way": 2, "H_moves_Å": [3.83], "film's_change": {"furthest_move": "O by 0.50 Å", "bonds_broken": "1 In–O and 1 Ga–O"}, "saddle": {"its_unstable_mode_moves_most": "H", "hydrogen": [{"nearest_O_Å": 1.141, "next_O_Å": 1.32, "between_those_O_Å": 2.44, "nearest_O's_metals": "Ga at 1.99 Å (5 O), Ga at 2.00 Å (5 O), Ga at 2.15 Å (5 O)", "Bader_charge_e": 0.62}], "atoms_within_3.5_Å_of_the_moving_H_xyz": "H 0.00 0.00 0.00; O 0.80 -0.80 -0.18; O -0.67 1.10 0.26; Ga -0.05 1.96 -1.22; Ga -2.19 0.33 0.95; Ga 2.26 0.54 0.64; Ga 1.05 -2.19 1.21; O 1.76 2.01 -0.72; Ga 1.12 -1.69 -1.94; O -2.67 -0.85 -0.39; O -0.74 0.95 -2.59; O -1.58 -0.45 2.49; O 2.42 -1.00 1.81; O 1.82 1.91 1.83; O -0.71 -3.04 0.77; Ga -1.93 -2.53 -0.53; O -0.77 -2.61 -2.00", "imaginary_wavenumber_cm⁻¹": 495}, "end": {"hydrogen_is": "a hydroxyl", "hydrogen": [{"nearest_O_Å": 0.972, "next_O_Å": 2.18, "between_those_O_Å": 3.12, "nearest_O's_metals": "Ga at 1.96 Å (5 O), Ga at 2.02 Å (5 O)", "Bader_charge_e": 0.58}]}, "end_over_the_start_eV": {"r²SCAN": 0.86, "HSE06": 0.88, "DD-PBE0": 0.88, "HISS": 0.84, "HSE06, relaxed": 0.87}, "barrier_eV": {"r²SCAN": 1.29, "HSE06": 1.34, "DD-PBE0": 1.36, "HISS": 1.44, "HSE06, relaxed": 1.32}, "barrier's_range_across_methods": {"eV": 0.15, "percent_of_their_mean": 11}, "zero-point_change_eV": -0.13, "rates": {"100 °C": {"prefactor_THz": 1000.0, "log10_of_the_rate_per_second": {"r²SCAN": -2.4, "HSE06": -3.0, "DD-PBE0": -3.4, "HISS": -4.4, "HSE06, relaxed": -2.9}, "range_in_decades": 2.0, "H's_rate_over_D's": 3.1}, "250 °C": {"prefactor_THz": 380.0, "log10_of_the_rate_per_second": {"r²SCAN": 2.2, "HSE06": 1.7, "DD-PBE0": 1.5, "HISS": 0.7, "HSE06, relaxed": 1.8}, "range_in_decades": 1.5, "H's_rate_over_D's": 2.2}, "400 °C": {"prefactor_THz": 230.0, "log10_of_the_rate_per_second": {"r²SCAN": 4.7, "HSE06": 4.4, "DD-PBE0": 4.2, "HISS": 3.6, "HSE06, relaxed": 4.4}, "range_in_decades": 1.1, "H's_rate_over_D's": 1.9}}}]}, {"charge": "−1", "start": {"hydrogen_is": "H on metal", "hydrogen": [{"nearest_O_Å": 2.234, "its_metals": "Zn at 1.76 Å (5 O), In at 1.83 Å (5 O)", "Bader_charge_e": -0.44}]}, "search": "22 relaxations at neighbouring places, 12 NEBs and 19 saddles", "ionising": "It can give electrons to the conduction band, as it becomes a hydroxyl. In r²SCAN the lowest such way found has its top 0.95 eV over the start. That is only an upper bound, and has no rate, since the band lies well over its true edge at this k-point.", "hops": [{"hop": "H moves among the metals", "saddles_on_the_way": 1, "H_moves_Å": [3.75], "film's_change": {"furthest_move": "O by 0.62 Å", "move_over_0.5_Å": "1 O"}, "saddle": {"its_unstable_mode_moves_most": "H", "hydrogen": [{"nearest_O_Å": 2.32, "its_metals": "Zn at 1.61 Å (4 O)", "Bader_charge_e": -0.42}], "atoms_within_3.5_Å_of_the_moving_H_xyz": "H 0.00 0.00 0.00; Zn -0.34 -1.55 -0.29; O -0.44 -0.35 -2.25; O 0.60 0.38 2.29; O 1.28 2.14 -0.68; In 1.43 0.66 -2.09; O 1.47 -2.14 0.55; O -1.63 -1.68 1.31; Ga -1.06 -0.38 2.53; Ga 1.91 -0.87 1.81; In -2.11 0.81 -1.75; O -1.88 2.25 -0.34; In 1.60 2.17 1.47; O 2.94 0.50 1.15; Ga -0.28 3.13 -0.85", "imaginary_wavenumber_cm⁻¹": 209}, "end": {"hydrogen_is": "H on metal", "hydrogen": [{"nearest_O_Å": 2.389, "its_metals": "In at 1.78 Å (5 O), Zn at 1.94 Å (4 O)", "Bader_charge_e": -0.42}]}, "end_over_the_start_eV": {"r²SCAN": -0.16, "HSE06": -0.12, "DD-PBE0": -0.11, "HISS": -0.04, "HSE06, relaxed": -0.13}, "barrier_eV": {"r²SCAN": 0.42, "HSE06": 0.47, "DD-PBE0": 0.48, "HISS": 0.55, "HSE06, relaxed": 0.47}, "barrier's_range_across_methods": {"eV": 0.13, "percent_of_their_mean": 27}, "zero-point_change_eV": -0.03, "rates": {"100 °C": {"prefactor_THz": 2.3, "log10_of_the_rate_per_second": {"HSE06": 6.0, "DD-PBE0": 5.9, "HISS": 5.0, "HSE06, relaxed": 6.0}, "range_in_decades": 1.0, "H's_rate_over_D's": 1.4}, "250 °C": {"prefactor_THz": 1.9, "log10_of_the_rate_per_second": {"HSE06": 7.7, "DD-PBE0": 7.6, "HISS": 7.0, "HSE06, relaxed": 7.8}, "range_in_decades": 0.7, "H's_rate_over_D's": 1.3}, "400 °C": {"prefactor_THz": 1.7, "log10_of_the_rate_per_second": {"HSE06": 8.7, "DD-PBE0": 8.6, "HISS": 8.1, "HSE06, relaxed": 8.7}, "range_in_decades": 0.6, "H's_rate_over_D's": 1.2}}, "notes": ["At the saddle, in r²SCAN, the highest filled level lies over the conduction edge or within 0.3 eV of it, so in a larger cell the band may take its electrons."]}]}], "note_on_the_runs": "A run of rough relaxations has up to four, with the time of all and the steps of the longest.", "run_times": ["rough r²SCAN relaxations of a search, in our DFT code, 10 runs (169 atoms): 103 to 548 s each on 8 vCPUs (AMD EPYC, Intel Xeon).", "rough r²SCAN bands, with their saddles and descents, in our DFT code, 44 runs (169 atoms): 188 to 2,724 s each on 8 vCPUs (AMD EPYC, Intel Xeon).", "a rough r²SCAN saddle and its descents, in our DFT code, 2 runs (169 atoms): 586 to 621 s each on 4 vCPUs (Intel Xeon).", "r²SCAN saddle search and single point, in our DFT code, 6 runs (169 atoms): 246 to 903 s each on 8 vCPUs (AMD EPYC, Intel Xeon).", "single points in HSE06, DD-PBE0, HISS, with the search for lower states, in our DFT code, 3 runs (169 atoms): 38 to 53 s each on one H100.", "HSE06 saddle search and single point, in our DFT code, 3 runs (169 atoms): 29 to 92 s each on one H100.", "r²SCAN relaxation and single point, in our DFT code, 5 runs (169 atoms): 190 to 412 s each on 8 vCPUs (AMD EPYC, AMD EPYC 9755).", "single points in HSE06, DD-PBE0, HISS, with the search for lower states, in our DFT code, 7 runs (169 atoms): 38 to 126 s each on one H200.", "HSE06 relaxation and single point, in our DFT code, 4 runs (169 atoms): 21 to 33 s each on one H200.", "the whole cell's rough r²SCAN force constants, by finite differences, in our DFT code, 6 runs (169 atoms): 165 to 208 s each on one H200.", "HSE06 relaxation and single point, in our DFT code (169 atoms): 21 s on one H100.", "the whole cell's rough r²SCAN force constants, by finite differences, in our DFT code, 3 runs (169 atoms): 194 to 230 s each on one H100.", "HSE06 saddle search and single point, in our DFT code, 2 runs (169 atoms): 26 to 33 s each on one H200.", "single points in r²SCAN, HSE06, DD-PBE0, HISS, with the search for lower states, in our DFT code, 4 runs (169 atoms): 41 to 60 s each on one H100."]}